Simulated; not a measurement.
{"formula": "Cu2Au5Zn", "space_group": "I4/mmm", "property": "Bader charges", "method": {"name": "r²SCAN, with Bader's analysis of the density", "program": "our DFT code", "known_error": "In our tests on over 100 crystals, our DFT code's and VASP's mean charges of an element differed by 0.01 e in the median, and by about 0.3 e at most, in perchlorates, where our DFT code's match a calculation with all the electrons."}, "notes": ["Sites are numbered by element in the order of the structure's list, and are given only where an element's atoms differ by 0.05 e or more.", "A Bader charge is not an oxidation state: in a salt it's usually smaller, and in an alloy it also counts how the atoms share the space.", "Our own script averages the atoms' charges, and gives any maximum of the density on a bond between two like atoms of a non-metal or metalloid to those atoms.", "Electrons between the atoms, as in an electride, count as an atom's unless the density has a maximum there.", "The values leave out spin–orbit coupling."], "structure": {"cell": {"a": 5.7, "c": 7.733}, "sites": [["Cu", "4c", 0, 0.5, 0], ["Au", "2a", 0, 0, 0], ["Au", "8f", 0.25, 0.25, 0.25], ["Zn", "2b", 0, 0, 0.5]], "relaxed_in": "r²SCAN", "starting_structure": "a calculated one from the Alexandria database"}, "values": {"mean_charges_e": {"Cu": 0.36, "Au": -0.26, "Zn": 0.57}, "charges_of_unlike_sites_e": {"Au1": -0.13, "Au2": -0.29}, "mean_basin_volumes_Å3": {"Cu": 11.6, "Au": 18.1, "Zn": 12.0}}, "ground_state": {"method": "r²SCAN", "program": "our DFT code", "energy_above_hull_meV_per_atom": 37, "magnetic_order": "none"}, "run_times": {"this_property": ["Our DFT code, r²SCAN single point with Bader charges (8 atoms, 9×9×9 k-mesh): 24 s on 4 vCPUs (AMD EPYC)."]}}